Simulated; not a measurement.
{"formula": "Sc8Ru2Au", "space_group": "Imm2", "property": "electric field gradients and quadrupole couplings", "method": {"name": "r²SCAN", "program": "dft", "known_error": "These runs use's own PAW data, which differ from the ground state's."}, "notes": ["The gradients are for atoms at rest. Vzz is the tensor's principal value of largest size. A coupling is the size of eQVzz/h, for the isotope's tabulated quadrupole moment Q (Stone, IAEA, INDC(NDS)-0833, 2021). A site's number counts its element's sites in the structure's order.", "Spin–orbit coupling is left out, which can move the gradients at and beside Au. In our tests it moved some heavy elements' by next to nothing, and Bi's in Bi₂Se₃ by over half."], "caution": "Some of these results are doubtful; see the notes after them.", "structure": {"cell": {"a": 4.806, "b": 14.636, "c": 6.425}, "sites": [["Sc", "2a", 0, 0, 0], ["Sc", "2b", 0, 0.5, 0.2099], ["Sc", "4d", 0, 0.1613, 0.6303], ["Sc", "4d", 0, 0.2089, 0.095], ["Sc", "4d", 0, 0.3883, 0.7751], ["Ru", "4d", 0, 0.3296, 0.3988], ["Au", "2a", 0, 0, 0.4177]], "relaxed_in": "r²SCAN", "starting_structure": "a calculated one from the Alexandria database"}, "values": {"sites": {"Sc1": {"Vzz_1e21_V_per_m2": 2.87, "asymmetry": 0.48, "isotope": "45Sc", "quadrupole_coupling_size_MHz": 15.3, "highest_NQR_line_MHz": 3.19}, "Sc2": {"Vzz_1e21_V_per_m2": -2.28, "asymmetry": 0.29, "isotope": "45Sc", "quadrupole_coupling_size_MHz": 12.1, "highest_NQR_line_MHz": 2.58}, "Sc3": {"Vzz_1e21_V_per_m2": 2.49, "asymmetry": 0.79, "isotope": "45Sc", "quadrupole_coupling_size_MHz": 13.2, "highest_NQR_line_MHz": 2.65}, "Sc4": {"Vzz_1e21_V_per_m2": 3.84, "asymmetry": 0.18, "isotope": "45Sc", "quadrupole_coupling_size_MHz": 20.5, "highest_NQR_line_MHz": 4.37}, "Sc5": {"Vzz_1e21_V_per_m2": 2.1, "asymmetry": 0.44, "isotope": "45Sc", "quadrupole_coupling_size_MHz": 11.2, "highest_NQR_line_MHz": 2.35}, "Ru": {"Vzz_1e21_V_per_m2": 10.3, "asymmetry": 0.17, "isotope": "101Ru", "quadrupole_coupling_size_MHz": 115, "highest_NQR_line_MHz": 34.3}, "Au": {"Vzz_1e21_V_per_m2": -11.0, "asymmetry": 0.17, "Vzz_axis": "along a", "isotope": "197Au", "quadrupole_coupling_size_MHz": 145, "highest_NQR_line_MHz": 72.8}}}, "ground_state": {"method": "r²SCAN", "program": "dft", "energy_above_hull_meV_per_atom": 23, "magnetic_order": "none"}, "notes_on_the_results": {"notes": ["By Löwdin's projections in the DFT code, Au's d orbitals hold 9.50 electrons, and dxy + dx²−y² − (dxz + dyz)/2 − dz² is 0.00, with z along the axis of Vzz. These counts move charge from anions to cations, so they compare only between sites with like neighbours, and to about 0.03 electron. A positive imbalance makes Vzz more positive, but uneven p orbitals, which aren't counted, often outweigh it.", "The gradient at Au is less sure than the known error says. Those of linear gold(I) were 11 to 38% too small, and those of square-planar gold(III) up to 1.9 mm/s off, most of all where the measured one is near zero.", "At Sc1, Sc2, Sc3, Sc4, Sc5 and Ru, a coarser mesh of k-points may change the gradient by up to a quarter, or by 0.04 × 10²¹ V/m² where it is small."]}, "run_times": {"this_property": ["r²SCAN single point with electric field gradients (11 atoms, 1,024 k-points): 1.7 min on 4 vCPUs (Intel Xeon).", "r²SCAN single point with electric field gradients on a coarser k-mesh as a check (11 atoms, 432 k-points): 66 s on 4 vCPUs (Intel Xeon).", "r²SCAN single point (11 atoms, 432 k-points): 22 s on 16 vCPUs (AMD EPYC).", "Together these used 17 vCPU-minutes."]}}